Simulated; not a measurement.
{"property": "core-level binding energies and their shifts (XPS)", "surface": "hydroxylated monoclinic ZrO₂(-111), with 4.5 bridging OH per nm²", "species": "What this step leaves on the surface.", "step": "Hydrogen transfer between ligands, on hydroxylated monoclinic ZrO₂(-111), with 4.5 bridging OH per nm²: first Zr(NMe₂)₄ binds at O–H and loses NMe₂ as HNMe₂; and in this step one grafted NMe₂ takes a hydrogen from another and leaves as HNMe₂", "equation": "O–Zr(NMe₂)₃* → O–Zr(NMe₂)(NMeCH₂)* + HNMe₂", "notation": "A star marks what is bound to the surface. The atoms before a grafted atom count the surface's hydrogens that its ligands have taken, and it may be bonded to more. NMe₂ is dimethylamido.", "molecules": ["Zr(NMe₂)₄, tetrakis(dimethylamido)zirconium (TDMAZ)", "HNMe₂, dimethylamine"], "structure_from": "r²SCAN+rVV10 in our DFT code relaxed it, after a search with a learned potential. In that functional the step's energy is +2.11 eV, where a negative one is downhill. That doesn't show that the step occurs, and the product may have lower forms.", "series": ["Core levels after a step on several surfaces: first Zr(NMe₂)₄ binds at X–H and loses NMe₂ as HNMe₂; and in this step one grafted NMe₂ takes a hydrogen from another and leaves as HNMe₂, changing the surface", "Core levels after a step on hydroxylated monoclinic ZrO₂(-111), with 4.5 bridging OH per nm²: first a precursor of Zr binds at O–H and loses NMe₂ as HNMe₂; and in this step one grafted NMe₂ takes a hydrogen from another and leaves as HNMe₂, changing the rest of the precursor"], "slab": "The slab was cut from the bulk crystal, with 3 trilayers, of which the lowest is held. Water was split on it, at places that were sought with the learned potential PET-MAD and ranked in r²SCAN+rVV10. Its back has the same ending, which is held too. Here its cell has 78 O, 37 Zr, 22 H, 4 C and 2 N in all, on 1.33 nm², which makes 0.75 of the added species per nm². Every OH bridges two Zr, whereas half of those on the like face of HfO₂ are terminal, so the two differ in their sites as well as their cation.", "definition": "A binding energy is the energy that takes one electron out of that atom's core shell, with the other electrons relaxed and the nuclei held, as in the main line of an X-ray photoelectron spectrum (XPS). It counts from the clean face's vacuum level, with the substrate's own lines held where they are on the clean face, as spectra are aligned in practice. A measured spectrum counts from the sample's Fermi level, and so lies several eV lower, so it's the distances between the lines here, the substrate's included, that compare with one. A shift is this line less the other, so that a positive one is a higher binding energy. Its initial-state part is the change in the depth of the shell's Kohn–Sham level without a hole, and its final-state part is the rest, which is negative where the hole is better screened. Satellites, multiplets and vibrations are left out.", "method": "Plane-wave PAW DFT in VASP 6.6.1, in r²SCAN, HSE06 and PBEsol, all on that one structure, with a cutoff of 450 eV, real-space projectors, Gaussian smearing of 0.05 eV, the Γ point, and the Coulomb kernel cut off across the vacuum. The PAW files are O, Zr_sv, H, C and N_GW. Each energy is the difference of two self-consistent total energies, with and without the hole (ΔSCF). The hole is spherical and has no spin, and the rest of the core is frozen. The runs have no spin. The electron leaves the slab. Our own classical correction turns the thin slab, with a hole in every cell, into a thick solid with one hole. It treats the hole as a charge in a layered dielectric (after Komsa and Pasquarello, Phys. Rev. Lett. 110, 095505, 2013), whose permittivity is the slab's own answer to a field in r²SCAN. With a hole the bands' fillings are held, with few or no empty bands, so VASP's warnings of too few bands and of their order are expected. The energy is minimised until a step gains under 3 meV, or for at most 16 steps (twice, if those still gain over 30), in PBEsol from the ground state's orbitals, and then in each other functional from the last one's. That aims at the state which grows out of the ground state, though where the hole pulls an empty level down, electrons can drift into it. Charges are Bader's, from critic2, and count the hole's own. They're only a rough guide to a shift, since a hole makes its atom's basin swell, and the border between two atoms of one element moves easily. So a species' gain of Bader electrons overstates what the hole draws from the slab, most of all where its atom is bonded to the surface. A bond here is a distance within about 0.4 Å of the sum of two covalent radii.", "scale": "The calculation gives only differences, so each functional is made to match one measured line of each element, which no shift depends on: Zr 3d5/2 at 178.8 eV from the Fermi level in zirconium (as given by the X-Ray Data Booklet), with HSE06 made to match r²SCAN on ZrCl4 gas instead; N 1s at 405.52 eV in NH3 gas (as given by Jana and Herbert, 2023); C 1s at 290.84 eV in CH4 gas (as given by Wang and Chong, 2025); O 1s at 539.9 eV in H2O gas (as given by Ozaki et al., 2016). ", "known_errors": "Our lab check was on OH, water and small molecules on oxides, half of them on TiO₂. r²SCAN missed 14 measured shifts between two lines of one element in one sample by 0.30 eV on average, or 11% of their mean size (HSE06 by 0.31 eV and PBEsol by 0.29 eV), and by 1.1 at most, and had the right sign in 14 of the 14 of 0.2 eV or more. It missed 4 distances between lines of unlike elements by 0.34 eV on average, or 0.16% (HSE06 by 0.26 eV and PBEsol by 0.53 eV), and by 0.5 at most. That met our own marks. It had no case like this one, with such a species on this sort of substrate, so these values' errors may be larger. A transition metal's own line in a compound is less sure: r²SCAN missed 6 measured shifts of Ti, Cr, Fe and Co between gases by 0.45 eV on average, or 18% (HSE06 by 0.30 eV). The scale of Zr is set in a metallic crystal, and carries over to other materials less well. On such scales r²SCAN's binding energies of gases were off from measurements by -0.1 to +0.1 eV for Sn, -1.2 to -0.3 eV for Ti, -1.1 to -0.3 eV for Cr, +0.3 to +0.4 eV for Fe and +0.2 to +0.9 eV for Co (at most 0.3%), and no other element was tested. A distance between such a line and another element's has that error too, and shifts between like compounds should be surer. On the molecules by which we chose the PAW files, r²SCAN's shifts differed on average from those of all-electron PySCF, whose whole core relaxes, by 0.05 eV for Zr (2%; 4 molecules; 0.05 eV in the final-state part alone), 0.04 eV for N (1%; 8 molecules; 0.02 eV in the final-state part alone), 0.05 eV for C (1%; 10 molecules; 0.03 eV in the final-state part alone) and 0.03 eV for O (2%; 8 molecules; 0.05 eV in the final-state part alone). In tests on a few insulators and semiconductors, a line moved by 0.03 eV on average and 0.16 at most with the holes twice as far apart, at the same coverage (21 holes, in PBEsol); by 0.03 eV on average and 0.10 at most with a thicker slab (9 holes, in PBEsol); by 0.01 eV on average and 0.08 at most with a finer k-mesh (15 holes, in PBEsol); by 0.03 eV on average and 0.13 at most with a cutoff of 600 eV and exact projectors (9 holes, in r²SCAN). Between our thin slabs of one compound, the distance of the substrate's own lines from each other varies by up to about 0.4 eV (0.7 in SrTiO₃). No shift of a surface species from a free molecule was checked against measurements, and such a one also has the error of the face's vacuum level. The lines are for this coverage, and include the field of the species in the other cells. In three PBEsol tests outside metals, a quarter of the coverage moved a line by 0.14 to 0.37 eV, or 14 to 27% of the species' change to the vacuum level. A line also depends on its structure: bonds 0.02 Å shorter moved one molecule's Hf 4f by 0.22 eV.", "substrate": {"about": "Its own lines are of a hole on one atom near the clean slab's middle, which is only 5 Å under its outermost atoms, moved by their initial-state shifts to the mean of that element's atoms there.", "binding_energy_eV": {"Zr 3d5/2": {"r²SCAN": 186.1, "HSE06": 186.12, "PBEsol": 185.78}, "O 1s": {"r²SCAN": 534.66, "HSE06": 534.63, "PBEsol": 534.83}}, "standard_deviation_of_those_atoms'_levels_in_r²SCAN_eV": {"Zr": 0.05, "O": 0.22}, "electronic_permittivity_in_the_slab's_middle_in_r²SCAN": 4.9, "change_of_the_vacuum_level_from_the_clean_face's_in_r²SCAN_eV": -0.12}, "lines": [{"line": "Zr 3d5/2", "atom": "Zr1", "which_is": "Zr in C4H11N2Zr, bonded to 2 N and C, and to 2 O of the surface", "atoms_like_it_with_itself": 1, "bond_lengths_ang": {"N": [2.03, 2.16], "C": [2.35], "surface O": [1.93, 2.05]}, "height_over_the_clean_face's_outermost_heavy_atom_ang": 1.0, "binding_energy_eV": {"r²SCAN": 185.01, "HSE06": 184.97, "PBEsol": 184.77}, "shifts": [{"from": "the substrate's own line", "eV": {"r²SCAN": -1.1, "HSE06": -1.15, "PBEsol": -1.01}, "initial-state_part_in_r²SCAN_eV": -1.09, "final-state_part_in_r²SCAN_eV": -0.01}, {"from": "free Zr(NMe2)4's Zr bonded to 4 N", "eV": {"r²SCAN": -0.21, "HSE06": -0.25, "PBEsol": -0.16}, "initial-state_part_in_r²SCAN_eV": 0.66, "final-state_part_in_r²SCAN_eV": -0.87}], "in_r²SCAN": {"bader_charge_without_and_with_the_hole_e": [2.35, 2.29], "species'_gain_of_bader_electrons_with_the_hole": 0.47, "correction_for_the_hole's_images_already_included_eV": 2.59}}, {"line": "N 1s", "atom": "N2", "which_is": "N in C4H11N2Zr, bonded to 2 C and Zr, and to Zr of the surface", "atoms_like_it_with_itself": 1, "bond_lengths_ang": {"C": [1.46, 1.46], "Zr": [2.16], "surface Zr": [2.58]}, "height_over_the_clean_face's_outermost_heavy_atom_ang": 1.1, "binding_energy_eV": {"r²SCAN": 402.61, "HSE06": 402.69, "PBEsol": 402.78}, "shifts": [{"from": "free Zr(NMe2)4's N bonded to 2 C and Zr", "eV": {"r²SCAN": -0.23, "HSE06": -0.19, "PBEsol": -0.23}, "initial-state_part_in_r²SCAN_eV": 0.79, "final-state_part_in_r²SCAN_eV": -1.02}], "in_r²SCAN": {"bader_charge_without_and_with_the_hole_e": [-1.34, -1.23], "species'_gain_of_bader_electrons_with_the_hole": 0.23, "correction_for_the_hole's_images_already_included_eV": 2.62}}, {"line": "C 1s", "atom": "C3", "which_is": "C in C4H11N2Zr, bonded to 2 H, N and Zr, and to Zr of the surface", "atoms_like_it_with_itself": 1, "bond_lengths_ang": {"H": [1.1, 1.11], "N": [1.44], "Zr": [2.35], "surface Zr": [2.55]}, "height_over_the_clean_face's_outermost_heavy_atom_ang": 1.2, "binding_energy_eV": {"r²SCAN": 288.51, "HSE06": 288.6, "PBEsol": 288.65}, "shifts": [{"from": "free Zr(NMe2)4's C bonded to 3 H and N (the mean of 8 such atoms, at 290.89 eV in r²SCAN, which lie from 290.81 to 290.98)", "eV": {"r²SCAN": -2.38, "HSE06": -2.32, "PBEsol": -2.21}, "initial-state_part_in_r²SCAN_eV": -0.34, "final-state_part_in_r²SCAN_eV": -2.04}], "in_r²SCAN": {"bader_charge_without_and_with_the_hole_e": [-0.12, -0.91], "species'_gain_of_bader_electrons_with_the_hole": 0.28, "correction_for_the_hole's_images_already_included_eV": 2.61}}, {"line": "N 1s", "atom": "N4", "which_is": "N in C4H11N2Zr, bonded to 2 C and Zr", "atoms_like_it_with_itself": 1, "bond_lengths_ang": {"C": [1.44, 1.44], "Zr": [2.03]}, "height_over_the_clean_face's_outermost_heavy_atom_ang": 2.4, "binding_energy_eV": {"r²SCAN": 401.89, "HSE06": 401.95, "PBEsol": 402.09}, "shifts": [{"from": "free Zr(NMe2)4's N bonded to 2 C and Zr", "eV": {"r²SCAN": -0.95, "HSE06": -0.93, "PBEsol": -0.92}, "initial-state_part_in_r²SCAN_eV": 0.13, "final-state_part_in_r²SCAN_eV": -1.08}], "in_r²SCAN": {"bader_charge_without_and_with_the_hole_e": [-1.33, -1.23], "species'_gain_of_bader_electrons_with_the_hole": 0.29, "correction_for_the_hole's_images_already_included_eV": 2.73}}, {"line": "C 1s", "atom": "C5", "which_is": "C in C4H11N2Zr, bonded to 3 H and N", "atoms_like_it_with_itself": 3, "bond_lengths_ang": {"H": [1.09, 1.1, 1.1], "N": [1.46]}, "height_over_the_clean_face's_outermost_heavy_atom_ang": 1.6, "binding_energy_eV": {"r²SCAN": 290.1, "HSE06": 290.14, "PBEsol": 290.05}, "shifts": [{"from": "free Zr(NMe2)4's C bonded to 3 H and N (the mean of 8 such atoms, at 290.89 eV in r²SCAN, which lie from 290.81 to 290.98)", "eV": {"r²SCAN": -0.79, "HSE06": -0.78, "PBEsol": -0.82}, "initial-state_part_in_r²SCAN_eV": 0.36, "final-state_part_in_r²SCAN_eV": -1.15}], "in_r²SCAN": {"bader_charge_without_and_with_the_hole_e": [0.32, -0.8], "species'_gain_of_bader_electrons_with_the_hole": 0.17, "range_of_the_like_atoms'_initial-state_shifts_from_this_one_eV": [-0.32, 0.1], "correction_for_the_hole's_images_already_included_eV": 2.67}}, {"line": "Zr 3d5/2", "atom": "Zr6", "which_is": "surface Zr bonded to 6 O, and to N of the species", "atoms_like_it_with_itself": 1, "bond_lengths_ang": {"O": [2.05, 2.07, 2.08, 2.15, 2.22, 2.33], "species N": [2.58]}, "height_over_the_clean_face's_outermost_heavy_atom_ang": -1.5, "binding_energy_eV": {"r²SCAN": 186.04, "HSE06": 186.07, "PBEsol": 185.72}, "shifts": [{"from": "the substrate's own line", "eV": {"r²SCAN": -0.07, "HSE06": -0.05, "PBEsol": -0.07}, "initial-state_part_in_r²SCAN_eV": -0.06, "final-state_part_in_r²SCAN_eV": -0.01}], "in_r²SCAN": {"bader_charge_without_and_with_the_hole_e": [2.63, 2.66], "correction_for_the_hole's_images_already_included_eV": 2.34}}, {"line": "O 1s", "atom": "O7", "which_is": "surface O bonded to 3 Zr, and to Zr of the species", "atoms_like_it_with_itself": 1, "bond_lengths_ang": {"Zr": [2.22, 2.22, 2.38], "species Zr": [2.05]}, "height_over_the_clean_face's_outermost_heavy_atom_ang": -1.0, "binding_energy_eV": {"r²SCAN": 534.89, "HSE06": 534.92, "PBEsol": 535.07}, "shifts": [{"from": "the substrate's own line", "eV": {"r²SCAN": 0.23, "HSE06": 0.29, "PBEsol": 0.24}, "initial-state_part_in_r²SCAN_eV": 0.25, "final-state_part_in_r²SCAN_eV": -0.02}], "in_r²SCAN": {"bader_charge_without_and_with_the_hole_e": [-1.34, -0.84], "correction_for_the_hole's_images_already_included_eV": 2.43}}, {"line": "Zr 3d5/2", "atom": "Zr8", "which_is": "surface Zr bonded to 6 O, and to C of the species", "atoms_like_it_with_itself": 1, "bond_lengths_ang": {"O": [2.08, 2.11, 2.15, 2.2, 2.22, 2.24], "species C": [2.55]}, "height_over_the_clean_face's_outermost_heavy_atom_ang": -1.2, "binding_energy_eV": {"r²SCAN": 186.09, "HSE06": 186.15, "PBEsol": 185.76}, "shifts": [{"from": "the substrate's own line", "eV": {"r²SCAN": -0.01, "HSE06": 0.03, "PBEsol": -0.02}, "initial-state_part_in_r²SCAN_eV": 0.09, "final-state_part_in_r²SCAN_eV": -0.1}], "in_r²SCAN": {"bader_charge_without_and_with_the_hole_e": [2.6, 2.58], "correction_for_the_hole's_images_already_included_eV": 2.42}}, {"line": "O 1s", "atom": "O9", "which_is": "surface O bonded to Zr, and to Zr of the species", "atoms_like_it_with_itself": 1, "bond_lengths_ang": {"Zr": [2.07], "species Zr": [1.93]}, "hydrogen_bonds": ["accepted from O, 2.16 Å from the H"], "height_over_the_clean_face's_outermost_heavy_atom_ang": 0.4, "binding_energy_eV": {"r²SCAN": 534.38, "HSE06": 534.34, "PBEsol": 534.54}, "shifts": [{"from": "the substrate's own line", "eV": {"r²SCAN": -0.28, "HSE06": -0.29, "PBEsol": -0.29}, "initial-state_part_in_r²SCAN_eV": -0.26, "final-state_part_in_r²SCAN_eV": -0.02}], "in_r²SCAN": {"bader_charge_without_and_with_the_hole_e": [-1.25, -0.76], "correction_for_the_hole's_images_already_included_eV": 2.5}}], "agreement_of_the_functionals": {"shifts_whose_sign_they_agree_on": 8, "shifts_whose_sign_they_disagree_on": 0, "other_shifts_within_0.1_eV_of_zero_in_one_or_more": 2, "their_mean_span": "0.06 eV, or 10% of the shifts' mean size"}, "clean_face's_top_atoms'_binding_energies_in_r²SCAN_eV": ["O bonded to H and 2 Zr, 0.0 Å deep: 535.68", "O bonded to H and 2 Zr, 0.3 Å deep: 536.22", "Zr bonded to 7 O, 1.2 Å deep: 186.55", "O bonded to 3 Zr, 1.2 Å deep: 534.07", "Zr bonded to 6 O, 1.7 Å deep: 185.88", "O bonded to 4 Zr, 2.6 Å deep: 534.58", "Zr bonded to 7 O, 2.0 Å deep: 186.24", "O bonded to 3 Zr, 1.8 Å deep: 534.34", "O bonded to 3 Zr, 2.8 Å deep: 534.17"], "structure": {"about": "In Å, with z along the outward normal. The atoms with lines are numbered, and the rest of the species and the slab's nearest atoms follow.", "cell_ang": [[11.97, 0.0, 0.0], [-4.981, 11.115, 0.0], [0.0, 0.0, 25.0]], "atoms": ["Zr1 0.00 0.00 0.00", "N2 0.85 -1.99 0.07", "C3 0.67 2.24 0.24", "N4 0.56 1.37 1.39", "C5 2.22 -1.92 0.58", "Zr6 0.84 -2.10 -2.51", "O7 0.45 0.02 -2.01", "Zr8 1.31 2.06 -2.22", "O9 -1.83 0.01 -0.61", "C 0.27 2.00 2.65", "H 1.13 2.56 3.03", "H -0.57 2.70 2.57", "H 0.01 1.24 3.40", "H -0.10 3.01 0.23", "H 1.65 2.75 0.15", "C 0.15 -3.07 0.74", "H -0.90 -3.10 0.44", "H 0.58 -4.05 0.48", "H 0.21 -2.97 1.83", "H 2.72 -1.03 0.18", "H 2.24 -1.86 1.68", "H 2.81 -2.79 0.28", "H 4.54 -1.41 -0.61", "O 0.78 -2.42 -4.53", "Zr -1.82 0.40 -2.64", "O -0.47 -3.61 -1.98", "O 2.33 1.18 -3.81", "O 2.81 -1.44 -2.69", "O 2.74 3.60 -2.22", "O 2.06 -3.85 -2.18", "O 0.21 3.89 -1.94", "H -2.85 -1.87 -0.88", "O -0.51 1.99 -3.46", "O 3.01 0.96 -1.27", "O -1.28 -1.54 -3.29", "H 3.51 1.45 -0.62", "H -1.90 -5.15 -0.59", "O 4.95 -2.19 -1.00", "O -3.78 -0.19 -2.55", "O -3.35 -2.61 -1.28", "H 2.75 -5.79 -0.72", "Zr 0.51 -5.50 -2.24", "O -1.43 -5.90 -0.97", "O -2.87 2.24 -2.56", "Zr 3.99 -3.24 -2.71", "Zr 1.48 5.38 -2.66"]}, "run_times": ["the ground state of a slab in VASP, in PBEsol and then r²SCAN and then HSE06, with its answer to a field (143 atoms): 3,042 s on 16 vCPUs (Intel Xeon).", "a core hole of a slab in VASP, in PBEsol and then r²SCAN and then HSE06, 9 runs (143 atoms): 1,857 to 3,718 s each on 16 vCPUs (AMD EPYC, Intel Xeon)."]}